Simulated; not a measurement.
{"formula": "Cs3Np3SnS8", "space_group": "R-3m", "property": "Bader charges", "method": {"name": "r²SCAN+rVV10, with Bader's analysis of the density", "program": "our DFT code", "known_error": "In our tests on over 100 crystals, our DFT code's and VASP's mean charges of an element differed by 0.01 e in the median, and by about 0.3 e at most, in perchlorates, where our DFT code's match a calculation with all the electrons."}, "notes": ["Sites are numbered by element in the order of the structure's list, and are given only where an element's atoms differ by 0.05 e or more.", "A Bader charge is not an oxidation state: in a salt it's usually smaller, and in an alloy it also counts how the atoms share the space.", "Our own script averages the atoms' charges, and gives any maximum of the density on a bond between two like atoms of a non-metal or metalloid to those atoms.", "Electrons between the atoms, as in an electride, count as an atom's unless the density has a maximum there.", "The values leave out spin–orbit coupling.", "The remaining notes are on the crystal's structure and ground state.", "A partly filled 5f shell has several states in r²SCAN, and a calculation can end in one that is up to 0.1 eV per atom above the lowest, with another gap and another ranking of the magnetic orders.", "The ground state's moments on neptunium are the spins alone, without the orbital moments that spin–orbit coupling brings. The real moments on neptunium, and their order, may be quite different, or they may vanish.", "r²SCAN puts the filled 5f levels of neptunium too high and the empty ones too low, which can close a gap.", "r²SCAN+rVV10 can give a metal moments that are too large, or that the real one lacks, and can choose the wrong order."], "caution": "The crystal's structure or ground state is in some doubt; see the notes after the results.", "structure": {"cell": {"a": 8.18, "c": 24.239}, "sites": [["Cs", "9d", 0.5, 0, 0.5], ["Np", "9e", 0.5, 0, 0], ["Sn", "3a", 0, 0, 0], ["S", "6c", 0, 0, 0.2724], ["S", "18h", 0.17, 0.83, 0.6078]], "relaxed_in": "r²SCAN+rVV10", "starting_structure": "a calculated one from the Alexandria database"}, "values": {"mean_charges_e": {"Cs": 0.81, "Np": 1.94, "Sn": 1.37, "S": -1.2}, "charges_of_unlike_sites_e": {"S1": -1.27, "S2": -1.18}, "mean_basin_volumes_Å3": {"Cs": 37.2, "Np": 20.8, "Sn": 18.2, "S": 32.2}}, "ground_state": {"method": "r²SCAN+rVV10", "program": "our DFT code", "energy_above_hull_meV_per_atom": 52, "magnetic_order": "antiferromagnetic", "kind_of_order_is_decided_in_this_method": false}, "notes_on_the_results": {"notes": ["The basins leave out 4% of the cell, where the density is under 0.001 electrons per bohr³.", "The remaining notes are on the crystal's structure and ground state.", "The magnetic order is undecided, since the lowest states are too close to rank with confidence.", "Spin–orbit coupling takes the ground state's density of states at the Fermi level from 0.32 to 0.41 per eV per atom."]}, "run_times": {"this_property": ["Our DFT code, r²SCAN+rVV10 single point with Bader charges (30 atoms, 100 k-points, spin-polarised): 2.2 min on 16 vCPUs (AMD EPYC)."]}}